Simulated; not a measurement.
{"formula": "Ca2Mg(PO4)2·2H2O", "space_group": "P-1", "property": "Seebeck coefficient against doping and temperature", "of": {"carriers": "holes"}, "method": {"name": "Boltzmann equation at a constant relaxation time, on HSE06's bands with spin–orbit coupling, as our own script fitted them to its levels and r²SCAN's", "program": "The DFT code and BoltzTraP2 26.3.1", "known_error": "In our only tests with gaps over 1 eV in r²SCAN, on three oxides and TiCoSb, whose gaps reach 2.2 eV, it fell short of all 14 measured coefficients, typically by a third."}, "notes": ["BoltzTraP2 interpolated the bands from 303 k-points that symmetry leaves distinct, and misses further points near the edges by about 1 meV.", "Each mass is that of one parabolic band with as many holes and the same conductivity or Seebeck coefficient.", "The values without an axis are for grains of all orientations side by side. In so low a symmetry the axes are the conductivity's principal ones, which are found anew at each doping and temperature.", "While one sign of carrier conducts, the coefficient depends on how the relaxation time changes with energy, and not on its length. The second set of values has scattering in proportion to the density of states, which in doped crystals missed measurements by more, nearly always falling short, and sometimes had the wrong sign.", "Doping only moves the Fermi level in the static crystal's bands, which is crude at 10²¹ per cm³. Phonon drag and polarons are left out, and whether the crystal can be so doped or so heated isn't calculated.", "The remaining notes are on the crystal's structure and ground state.", "The gap in r²SCAN is typically 20 to 30% too narrow, by our tests."], "caution": "Some of these results are doubtful; see the notes after them.", "structure": {"cell": {"a": 5.438, "b": 5.718, "c": 6.779, "alpha": 107.44, "beta": 97.22, "gamma": 108.65}, "sites": [["Ca", "2i", 0.3479, 0.6987, 0.2391], ["Mg", "1a", 0, 0, 0], ["H", "2i", 0.0803, 0.1698, 0.6831], ["H", "2i", 0.1457, 0.1231, 0.3974], ["P", "2i", 0.3359, 0.6658, 0.7559], ["O", "2i", 0.0686, 0.9497, 0.2779], ["O", "2i", 0.1063, 0.666, 0.8719], ["O", "2i", 0.2799, 0.3769, 0.6144], ["O", "2i", 0.3655, 0.8425, 0.6244], ["O", "2i", 0.4038, 0.2543, 0.0713]], "relaxed_in": "r²SCAN", "starting_structure": "a measured one from the Crystallography Open Database"}, "values": {"net_doping_per_cm3": [1e+18, 1e+19, 1e+20, 1e+21], "seebeck_coefficient_microvolt_per_K": {"300 K": [650, 452, 259, 98], "600 K": [748, 550, 353, 167], "900 K": [809, 611, 413, 222]}, "seebeck_coefficient_with_scattering_by_density_of_states_microvolt_per_K": {"300 K": [584, 387, 195, 27], "600 K": [677, 479, 282, 93], "900 K": [737, 539, 341, 147]}, "seebeck_coefficient_by_axis_microvolt_per_K": {"best conducting": {"300 K": [653, 455, 262, 100], "600 K": [747, 549, 352, 165], "900 K": [803, 604, 407, 214]}, "second": {"300 K": [647, 449, 256, 98], "600 K": [746, 548, 351, 164], "900 K": [805, 606, 408, 216]}, "third": {"300 K": [646, 448, 254, 89], "600 K": [754, 556, 359, 180], "900 K": [835, 637, 440, 253]}}, "conductivity_over_relaxation_time_1e18_per_ohm_m_s": {"300 K": [0.0079, 0.079, 0.77, 6.0], "600 K": [0.0049, 0.049, 0.48, 4.0], "900 K": [0.0031, 0.031, 0.31, 2.7]}, "conductivity_over_relaxation_time_by_axis_1e18_per_ohm_m_s": {"best conducting": {"300 K": [0.012, 0.12, 1.2, 9.4], "600 K": [0.0074, 0.074, 0.73, 6.1], "900 K": [0.0047, 0.047, 0.46, 4.1]}, "second": {"300 K": [0.0078, 0.078, 0.76, 5.8], "600 K": [0.0048, 0.048, 0.47, 3.8], "900 K": [0.003, 0.03, 0.3, 2.6]}, "third": {"300 K": [0.0041, 0.041, 0.4, 2.9], "600 K": [0.0025, 0.025, 0.24, 2.0], "900 K": [0.0017, 0.017, 0.17, 1.5]}}, "fermi_level_below_the_valence_band_top_eV": {"300 K": [-0.13, -0.07, -0.01, 0.08], "600 K": [-0.34, -0.22, -0.1, 0.04], "900 K": [-0.57, -0.39, -0.22, -0.03]}, "conductivity_mass_in_electron_masses": {"300 K": [3.6, 3.6, 3.7, 4.7], "600 K": [5.8, 5.8, 5.9, 7.1], "900 K": [9.0, 9.0, 9.1, 10]}, "seebeck_mass_in_electron_masses": {"300 K": [3.4, 3.4, 3.4, 3.5], "600 K": [3.6, 3.6, 3.6, 3.6], "900 K": [3.8, 3.8, 3.8, 3.9]}, "highest_power_factor_over_relaxation_time_1e10_W_per_m_K2_s": {"300 K": 6.8, "600 K": 11, "900 K": 14}, "doping_at_that_power_factor_per_cm3": {"300 K": 4e+20, "600 K": 9e+20, "900 K": 1e+21}, "seebeck_coefficient_at_that_power_factor_microvolt_per_K": {"300 K": 152, "600 K": 179, "900 K": 222}, "gap_of_these_bands_eV": 7.47}, "ground_state": {"method": "r²SCAN", "program": "dft", "energy_above_hull_meV_per_atom": 0, "magnetic_order": "none"}, "notes_on_the_results": {"notes": ["The bands are r²SCAN's, corrected by a fit to HSE06's own levels at 44 k-points. Near the edges the fit misses a point that is left out of it by about 2 meV, on average.", "The bands have a gap of 7.47 eV, against a gap of 6.35 eV in r²SCAN with spin–orbit coupling.", "Within 0.3 eV of their top, the valence bands have maxima at the zone-boundary point k = (0, 0.5, −0.5) (one valley), at the zone-boundary point k = (0, 0, 0.5) (one valley, 0.22 eV lower), at a point near k = (0.01, −0.29, 0.13) (2 valleys, 0.22 eV lower), at a point near k = (−0.36, 0.47, 0.07) (2 valleys, 0.27 eV lower) and further off at other points. Here k is in the reciprocal axes of the conventional cell. Valleys with a barrier of under 15 meV between them count as one.", "The highest power factor is sought among the dopings of 10¹⁷ to 10²¹ per cm³ that give the coefficient the carriers' own sign, and leave the Fermi level within 0.5 eV of the gap. At 900 K it is still rising at one of those limits."]}, "run_times": {"this_property": ["r²SCAN+SOC single point with band energies, 5 runs (19 atoms, 60 k-points): from 8 s (bands at 14 k-points) to 26 s (bands at 106 k-points) on 16 vCPUs (AMD EPYC), summing to 1.7 min.", "Gaussian-process model of a hybrid's correction to the bands, 3 runs: 3 s each on 4 vCPUs (AMD EPYC), summing to 9 s.", "HSE06+SOC single point with band energies, 2 runs (19 atoms, 3×3×3 k-mesh, light settings): 49 s (bands at 12 k-points) and 59 s (bands at 18 k-points) on 16 vCPUs (AMD EPYC).", "BoltzTraP2, band interpolation and Boltzmann transport (19 atoms, 8 bands, 303 irreducible k-points): 11 s on 4 vCPUs (AMD EPYC).", "BoltzTraP2, band interpolation and search for valleys (19 atoms, 8 bands, 303 irreducible k-points): 7 s on 4 vCPUs (AMD EPYC).", "Together these used 58 vCPU-minutes."]}}